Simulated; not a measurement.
{"formula": "MgAl2Si6O16", "space_group": "P1", "property": "effective masses", "method": {"name": "r²SCAN without spin–orbit coupling or phonons, as the bare bands' conductivity masses, averaged over each edge's carriers at 300 K", "program": "The DFT code and BoltzTraP2 26.3.1", "known_error": "We have no test on bands as narrow as its holes', whose masses depend strongly on the functional, and whose real carriers often hop as small polarons, while in our tests the electrons' masses of 12 semiconductors were 8% off HSE06's."}, "notes": ["A carrier's mass is the harmonic mean over directions.", "The distance to the next band is the least at one k-point, among the states within 0.1 eV of the edge.", "A density-of-states mass gives the effective density of states at 300 K, and can lie under the conductivity mass where a band isn't parabolic.", "Values are capped at 50 mₑ. A heavier mass is only rough, and the interpolation's noise can make it far too light.", "Coordinates of k are in the reciprocal axes of the conventional cell.", "The remaining notes are on the crystal's structure and ground state.", "The gap in r²SCAN is typically 20 to 30% too narrow, by our tests."], "values": {"electron_mass_mₑ": 0.54, "electron_masses_by_direction_mₑ": {"at 12° from a": 0.52, "at 19° from [011]": 0.54, "at 19° from [01−1]": 0.56}, "electron_density_of_states_mass_mₑ": 0.53, "effective_density_of_conduction_states_at_300_K_per_cm3": 9.8e+18, "conduction_bottom_at": "Γ", "distance_to_the_next_conduction_band_eV": 2.05, "hole_mass_mₑ": 13, "hole_masses_by_direction_mₑ": {"at 2° from the normal to the ac plane": 7.0, "along a": 14, "normal to the ab plane": "over 50"}, "hole_density_of_states_mass_mₑ": 9.8, "effective_density_of_valence_states_at_300_K_per_cm3": 7.7e+20, "valence_top_at": "zone-boundary point k = (0, 0, 0.5)", "distance_to_the_next_valence_band_eV": 0.01}, "structure": {"cell": {"a": 5.103, "b": 8.197, "c": 8.265, "alpha": 88.02, "beta": 89.12, "gamma": 85.61}, "sites": [["Mg", "1a", -0.0093, -0.0064, 0.0057], ["Al", "1a", 0.0727, 0.0368, 0.6625], ["Al", "1a", 0.7637, 0.7348, 0.1913], ["Si", "1a", 0.1948, 0.4015, 0.5255], ["Si", "1a", 0.2683, 0.2539, 0.189], ["Si", "1a", 0.267, 0.8916, 0.3342], ["Si", "1a", 0.5765, 0.8895, 0.831], ["Si", "1a", 0.7009, 0.5427, 0.6767], ["Si", "1a", 0.765, 0.3877, 0.029], ["O", "1a", 0.0564, 0.8386, 0.2008], ["O", "1a", 0.1326, 0.2325, 0.6097], ["O", "1a", 0.1253, 0.9094, 0.5055], ["O", "1a", 0.2293, 0.3823, 0.3297], ["O", "1a", 0.2721, 0.9643, 0.8332], ["O", "1a", 0.343, 0.071, 0.2556], ["O", "1a", 0.4622, 0.464, 0.593], ["O", "1a", 0.4892, 0.3058, 0.0601], ["O", "1a", 0.5293, 0.7732, 0.3385], ["O", "1a", 0.6112, 0.7278, 0.7257], ["O", "1a", 0.6708, 0.8537, 0.0152], ["O", "1a", 0.7875, 0.4357, 0.8398], ["O", "1a", 0.7772, 0.0251, 0.7731], ["O", "1a", 0.8087, 0.5334, 0.1419], ["O", "1a", 0.9533, 0.5393, 0.5555], ["O", "1a", 0.9974, 0.2367, 0.0783]], "relaxed_in": "r²SCAN", "starting_structure": "a calculated one from the Alexandria database"}, "ground_state": {"method": "r²SCAN", "program": "dft", "energy_above_hull_meV_per_atom": 57, "magnetic_order": "none"}, "notes_on_the_results": {"notes": ["The valence band comes within 0.02 eV of its top at Γ too.", "Holes, whose edge lies at the zone-boundary point k = (0, 0, 0.5): 6.95 mₑ at 2° from the normal to the ac plane, 13.9 along a and 160 normal to the ab plane, with a harmonic mean of 13.5. Their band comes within 0.02 eV of that edge at Γ, where the gap counts as direct. Their density-of-states mass, with all bands and valleys, is 9.79 mₑ. At the edge's own wavevector, the next band lies 0.14 eV lower. Among the states within 0.1 eV of the edge, that vertical distance falls to about 0.01 eV."]}, "run_times": {"this_property": ["r²SCAN single point with band energies, 5 runs (25 atoms, 32 k-points): from 24 s (bands at 85 k-points) to 57 s (bands at 320 k-points) on 16 vCPUs (AMD EPYC), summing to 2.9 min.", "BoltzTraP2, band interpolation and Boltzmann transport (25 atoms, 6 bands, 573 irreducible k-points): 5 s on 4 vCPUs (Intel Xeon).", "Together these used 47 vCPU-minutes."]}}